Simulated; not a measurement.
{"formula": "Li2CaUSe4", "space_group": "P2/m", "property": "magnetic ground state among collinear orders", "method": {"name": "r²SCAN", "program": "dft", "known_error": "On compounds of Ce, Yb and the actinides in our tests, it told rightly whether a magnet has a net moment or is an antiferromagnet in 29 of 41, and gave moments to 30 of 43 that have no magnetic order. Its competing phases and elements may have used any of our builds. Put on one zero, their energies agreed within 0.13 meV per atom in nine of ten, but about one magnetic run in fifty ended in another state."}, "notes": ["The moments are spins alone, and a site's is that within a sphere whose radius is about 0.4 of its atom's shortest bond.", "A label such as Se1 counts that element's sites, in the structure's order.", "A partly filled 5f shell has several states in r²SCAN, and a calculation can end in one that is up to 0.1 eV per atom above the lowest, with another gap and another ranking of the magnetic orders.", "The moments on uranium are the spins alone, without the orbital moment, which opposes the spin and is usually as large or larger. The real moments on uranium, and their order, may be quite different, or they may vanish.", "r²SCAN puts the filled 5f levels of uranium too high and the empty ones too low, so the real gap may be much wider than r²SCAN's."], "caution": "Some of these results are doubtful; see the notes after them.", "structure": {"cell": {"a": 6.86, "b": 4.152, "c": 7.112, "beta": 109.73}, "sites": [["Li", "1a", 0, 0, 0], ["Li", "1f", 0, 0.5, 0.5], ["Ca", "1e", 0.5, 0.5, 0], ["U", "1g", 0.5, 0, 0.5], ["Se", "2m", 0.2495, 0, 0.7374], ["Se", "2n", 0.2448, 0.5, 0.256]], "relaxed_in": "r²SCAN", "starting_structure": "a calculated one from the Alexandria database"}, "values": {"magnetic_order": "antiferromagnetic", "kind_of_order_is_decided_in_this_method": true, "net_moment_μB_per_formula_unit": 0.0, "site_moments_μB": {"U": [2.0, -2.0], "Se1": [0.05, -0.05], "Se2": [0.03, -0.03]}, "list_of_orders": [{"order": "the ground state's order (spins opposed in none of the U–U pairs at 4.15 Å, all at 6.86 Å and none at 7.11 Å)", "energy_meV_per_magnetic_atom": -1.2}, {"order": "spins opposed in none of the U–U pairs at 4.15 Å, all at 6.86 Å and all at 7.11 Å", "energy_meV_per_magnetic_atom": -0.4}, {"order": "parallel spins", "energy_meV_per_magnetic_atom": 0}, {"order": "spins opposed in half of the U–U pairs at 4.15 Å, all at 6.86 Å and none at 7.11 Å", "energy_meV_per_magnetic_atom": 7.0}, {"order": "spins opposed in all of the U–U pairs at 4.15 Å, none at 6.86 Å and all at 7.11 Å", "energy_meV_per_magnetic_atom": 12.5}]}, "ground_state": {"method": "r²SCAN", "program": "dft", "energy_above_hull_meV_per_atom": 17}, "notes_on_the_results": {"notes": ["By their coarse meshes of k-points, the list's energies can be several meV off.", "Spins are parallel out to 4.15 Å, and opposed in all of the U–U pairs at 6.86 Å and in none at 7.11 Å. The spins form alternating (100) layers, 6.5 Å apart.", "This is the lowest state found from ten collinear starts. The list's distances and energies, per U, are from rougher runs with fewer k-points, on the structure relaxed from parallel spins. With the full k-points, and relaxed only where that promised a gain, this state lies 1.2 meV per U below parallel spins. Relaxing this order promised next to no gain, so its structure is the one to which the parallel start relaxed. The list leaves out further states, from +13.1 up.", "Its bands and formation energy have no values with spin–orbit coupling, since the further runs for that didn't find the crystal's gap again, even without the coupling.", "The sizes of their spin moments in μB with the coupling, and in brackets without it, are: U 1.89 (2.02)."]}}